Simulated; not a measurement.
{"property": "core-level binding energies and their shifts (XPS)", "surface": "hydroxylated wurtzite ZnO(10-10), with 3.0 terminal OH, 3.0 bridging OH and 3.0 H₂O per nm²", "species": "What this step leaves on the surface.", "step": "First ligand exchange, on hydroxylated wurtzite ZnO(10-10), with 3.0 terminal OH, 3.0 bridging OH and 3.0 H₂O per nm²: Hf(NEtMe)₄ binds at O–H and loses NEtMe as HNEtMe", "equation": "O–H* + Hf(NEtMe)₄ → O–Hf(NEtMe)₃* + HNEtMe", "notation": "A star marks what is bound to the surface. NEtMe is ethylmethylamido.", "molecules": ["Hf(NEtMe)₄, tetrakis(ethylmethylamido)hafnium (TEMAH)", "HNEtMe, ethylmethylamine"], "structure_from": "r²SCAN+rVV10 in our DFT code relaxed it, after a search with a learned potential. In that functional the step's energy is -1.90 eV, where a negative one is downhill. That doesn't show that the step occurs, and the product may have lower forms.", "series": ["Core levels after a step on several surfaces: Hf(NEtMe)₄ binds at X–H and loses NEtMe as HNEtMe, changing the surface", "Core levels after a step on hydroxylated wurtzite ZnO(10-10), with 3.0 terminal OH, 3.0 bridging OH and 3.0 H₂O per nm²: HfL₄ binds at O–H and loses L as HL, changing the ligand L"], "slab": "The slab was cut from the bulk crystal, with 4 bilayers, of which the lowest 2 are held. Water was partly split on it, at places that were sought with the learned potential PET-MAD and ranked in r²SCAN+rVV10. Its back has the same ending, which is held too. Here its cell has 80 O, 64 Zn, 55 H, Hf, 9 C and 3 N in all, on 1.34 nm², which makes 0.75 of the added species per nm².", "definition": "A binding energy is the energy that takes one electron out of that atom's core shell, with the other electrons relaxed and the nuclei held, as in the main line of an X-ray photoelectron spectrum (XPS). It counts from the clean face's vacuum level, with the substrate's own lines held where they are on the clean face, as spectra are aligned in practice. A measured spectrum counts from the sample's Fermi level, and so lies several eV lower, so it's the distances between the lines here, the substrate's included, that compare with one. A shift is this line less the other, so that a positive one is a higher binding energy. Its initial-state part is the change in the depth of the shell's Kohn–Sham level without a hole, and its final-state part is the rest, which is negative where the hole is better screened. Satellites, multiplets and vibrations are left out.", "method": "Plane-wave PAW DFT in VASP 6.6.1, in r²SCAN, HSE06 and PBEsol, all on that one structure, with a cutoff of 450 eV, real-space projectors, Gaussian smearing of 0.05 eV, the Γ point, and the Coulomb kernel cut off across the vacuum. The PAW files are O, Zn, H, Hf_sv_GW, C and N_GW. Each energy is the difference of two self-consistent total energies, with and without the hole (ΔSCF). The hole is spherical and has no spin, and the rest of the core is frozen. The runs have no spin. The electron leaves the slab. Our own classical correction turns the thin slab, with a hole in every cell, into a thick solid with one hole. It treats the hole as a charge in a layered dielectric (after Komsa and Pasquarello, Phys. Rev. Lett. 110, 095505, 2013), whose permittivity is the slab's own answer to a field in r²SCAN. With a hole the bands' fillings are held, with few or no empty bands, so VASP's warnings of too few bands and of their order are expected. The energy is minimised until a step gains under 3 meV, or for at most 16 steps (twice, if those still gain over 30), in PBEsol from the ground state's orbitals, and then in each other functional from the last one's. That aims at the state which grows out of the ground state, though where the hole pulls an empty level down, electrons can drift into it. Charges are Bader's, from critic2, and count the hole's own. They're only a rough guide to a shift, since a hole makes its atom's basin swell, and the border between two atoms of one element moves easily. So a species' gain of Bader electrons overstates what the hole draws from the slab, most of all where its atom is bonded to the surface. A bond here is a distance within about 0.4 Å of the sum of two covalent radii.", "scale": "The calculation gives only differences, so each functional is made to match one measured line of each element, which no shift depends on: Hf 4f7/2 at 14.2 eV from the Fermi level in hafnium (as given by the X-Ray Data Booklet), with HSE06 made to match r²SCAN on HfCl4 gas instead; N 1s at 405.52 eV in NH3 gas (as given by Jana and Herbert, 2023); C 1s at 290.84 eV in CH4 gas (as given by Wang and Chong, 2025); O 1s at 539.9 eV in H2O gas (as given by Ozaki et al., 2016); Zn 2p3/2 at 1021.8 eV from the Fermi level in zinc (as given by the X-Ray Data Booklet), with HSE06 made to match r²SCAN on ZnMe2 gas instead. ", "known_errors": "Our lab check was on OH, water and small molecules on oxides, half of them on TiO₂. r²SCAN missed 14 measured shifts between two lines of one element in one sample by 0.30 eV on average, or 11% of their mean size (HSE06 by 0.31 eV and PBEsol by 0.29 eV), and by 1.1 at most, and had the right sign in 14 of the 14 of 0.2 eV or more. It missed 4 distances between lines of unlike elements by 0.34 eV on average, or 0.16% (HSE06 by 0.26 eV and PBEsol by 0.53 eV), and by 0.5 at most. That met our own marks. It had no case like this one, with such a species on this sort of substrate, so these values' errors may be larger. A transition metal's own line in a compound is less sure: r²SCAN missed 6 measured shifts of Ti, Cr, Fe and Co between gases by 0.45 eV on average, or 18% (HSE06 by 0.30 eV). The scale of Hf and Zn is set in a metallic crystal, and carries over to other materials less well. On such scales r²SCAN's binding energies of gases were off from measurements by -0.1 to +0.1 eV for Sn, -1.2 to -0.3 eV for Ti, -1.1 to -0.3 eV for Cr, +0.3 to +0.4 eV for Fe and +0.2 to +0.9 eV for Co (at most 0.3%), and no other element was tested. A distance between such a line and another element's has that error too, and shifts between like compounds should be surer. On the molecules by which we chose the PAW files, r²SCAN's shifts differed on average from those of all-electron PySCF, whose whole core relaxes, by 0.04 eV for Hf (2%; 3 molecules; 0.25 eV in the final-state part alone), 0.04 eV for N (1%; 8 molecules; 0.02 eV in the final-state part alone), 0.05 eV for C (1%; 10 molecules; 0.03 eV in the final-state part alone), 0.03 eV for O (2%; 8 molecules; 0.05 eV in the final-state part alone) and 0.14 eV for Zn (6%; 3 molecules; 0.29 eV in the final-state part alone). In tests on a few insulators and semiconductors, a line moved by 0.03 eV on average and 0.16 at most with the holes twice as far apart, at the same coverage (21 holes, in PBEsol); by 0.03 eV on average and 0.10 at most with a thicker slab (9 holes, in PBEsol); by 0.01 eV on average and 0.08 at most with a finer k-mesh (15 holes, in PBEsol); by 0.03 eV on average and 0.13 at most with a cutoff of 600 eV and exact projectors (9 holes, in r²SCAN). Between our thin slabs of one compound, the distance of the substrate's own lines from each other varies by up to about 0.4 eV (0.7 in SrTiO₃). No shift of a surface species from a free molecule was checked against measurements, and such a one also has the error of the face's vacuum level. The lines are for this coverage, and include the field of the species in the other cells. In three PBEsol tests outside metals, a quarter of the coverage moved a line by 0.14 to 0.37 eV, or 14 to 27% of the species' change to the vacuum level. A line also depends on its structure: bonds 0.02 Å shorter moved one molecule's Hf 4f by 0.22 eV.", "substrate": {"about": "Its own lines are of a hole on one atom near the clean slab's middle, which is only 6 Å under its outermost atoms, moved by their initial-state shifts to the mean of that element's atoms there.", "binding_energy_eV": {"Zn 2p3/2": {"r²SCAN": 1025.69, "HSE06": 1025.85, "PBEsol": 1025.55}, "O 1s": {"r²SCAN": 534.95, "HSE06": 534.95, "PBEsol": 535.05}}, "electronic_permittivity_in_the_slab's_middle_in_r²SCAN": 4.3, "change_of_the_vacuum_level_from_the_clean_face's_in_r²SCAN_eV": 0.1}, "lines": [{"line": "Hf 4f7/2", "atom": "Hf1", "which_is": "Hf in C9H24HfN3, bonded to 3 N, and to 2 O of the surface", "atoms_like_it_with_itself": 1, "bond_lengths_ang": {"N": [2.03, 2.07, 2.08], "surface O": [2.11, 2.21]}, "height_over_the_clean_face's_outermost_heavy_atom_ang": 1.7, "binding_energy_eV": {"r²SCAN": 19.89, "HSE06": 19.94, "PBEsol": 19.54}, "shifts": [{"from": "free Hf(NEtMe)4's Hf bonded to 4 N", "eV": {"r²SCAN": -0.24, "HSE06": -0.19, "PBEsol": -0.32}, "initial-state_part_in_r²SCAN_eV": 0.46, "final-state_part_in_r²SCAN_eV": -0.7}], "in_r²SCAN": {"bader_charge_without_and_with_the_hole_e": [2.44, 2.46], "species'_gain_of_bader_electrons_with_the_hole": 0.23, "correction_for_the_hole's_images_already_included_eV": 3.16}}, {"line": "N 1s", "atom": "N2", "which_is": "N in C9H24HfN3, bonded to 2 C and Hf", "atoms_like_it_with_itself": 3, "bond_lengths_ang": {"C": [1.45, 1.46], "Hf": [2.07]}, "height_over_the_clean_face's_outermost_heavy_atom_ang": 2.3, "binding_energy_eV": {"r²SCAN": 401.77, "HSE06": 401.85, "PBEsol": 401.9}, "shifts": [{"from": "free Hf(NEtMe)4's N bonded to 2 C and Hf", "eV": {"r²SCAN": -0.98, "HSE06": -0.96, "PBEsol": -1.03}, "initial-state_part_in_r²SCAN_eV": -0.17, "final-state_part_in_r²SCAN_eV": -0.81}], "in_r²SCAN": {"bader_charge_without_and_with_the_hole_e": [-1.28, -1.19], "species'_gain_of_bader_electrons_with_the_hole": 0.12, "range_of_the_like_atoms'_initial-state_shifts_from_this_one_eV": [-0.1, 0.33], "correction_for_the_hole's_images_already_included_eV": 3.18}}, {"line": "C 1s", "atom": "C3", "which_is": "C in C9H24HfN3, bonded to 3 H and N", "atoms_like_it_with_itself": 2, "bond_lengths_ang": {"H": [1.09, 1.1, 1.1], "N": [1.45]}, "height_over_the_clean_face's_outermost_heavy_atom_ang": 1.7, "binding_energy_eV": {"r²SCAN": 289.55, "HSE06": 289.63, "PBEsol": 289.48}, "shifts": [{"from": "free Hf(NEtMe)4's C bonded to 3 H and N (the mean of 4 such atoms, at 290.79 eV in r²SCAN, which lie from 290.73 to 290.92)", "eV": {"r²SCAN": -1.24, "HSE06": -1.18, "PBEsol": -1.28}, "initial-state_part_in_r²SCAN_eV": -0.29, "final-state_part_in_r²SCAN_eV": -0.95}], "in_r²SCAN": {"bader_charge_without_and_with_the_hole_e": [0.38, -0.75], "species'_gain_of_bader_electrons_with_the_hole": 0.09, "range_of_the_like_atoms'_initial-state_shifts_from_this_one_eV": [0.0, 0.05], "correction_for_the_hole's_images_already_included_eV": 3.12}}, {"line": "C 1s", "atom": "C4", "which_is": "C in C9H24HfN3, bonded to 3 H and N", "atoms_like_it_with_itself": 1, "bond_lengths_ang": {"H": [1.1, 1.1, 1.1], "N": [1.45]}, "height_over_the_clean_face's_outermost_heavy_atom_ang": 2.5, "binding_energy_eV": {"r²SCAN": 290.18, "HSE06": 290.26, "PBEsol": 290.1}, "shifts": [{"from": "free Hf(NEtMe)4's C bonded to 3 H and N (the mean of 4 such atoms, at 290.79 eV in r²SCAN, which lie from 290.73 to 290.92)", "eV": {"r²SCAN": -0.61, "HSE06": -0.56, "PBEsol": -0.66}, "initial-state_part_in_r²SCAN_eV": 0.17, "final-state_part_in_r²SCAN_eV": -0.78}], "in_r²SCAN": {"bader_charge_without_and_with_the_hole_e": [0.3, -0.74], "species'_gain_of_bader_electrons_with_the_hole": 0.09, "correction_for_the_hole's_images_already_included_eV": 3.2}}, {"line": "C 1s", "atom": "C5", "which_is": "C in C9H24HfN3, bonded to 2 H, N and C", "atoms_like_it_with_itself": 3, "bond_lengths_ang": {"H": [1.1, 1.1], "N": [1.45], "C": [1.52]}, "height_over_the_clean_face's_outermost_heavy_atom_ang": 2.8, "binding_energy_eV": {"r²SCAN": 290.07, "HSE06": 290.16, "PBEsol": 290.04}, "shifts": [{"from": "free Hf(NEtMe)4's C bonded to 2 H, N and C", "eV": {"r²SCAN": -0.75, "HSE06": -0.7, "PBEsol": -0.79}, "initial-state_part_in_r²SCAN_eV": 0.02, "final-state_part_in_r²SCAN_eV": -0.77}], "in_r²SCAN": {"bader_charge_without_and_with_the_hole_e": [0.45, -0.72], "species'_gain_of_bader_electrons_with_the_hole": 0.08, "range_of_the_like_atoms'_initial-state_shifts_from_this_one_eV": [-0.32, 0.03], "correction_for_the_hole's_images_already_included_eV": 3.23}}, {"line": "C 1s", "atom": "C6", "which_is": "C in C9H24HfN3, bonded to 3 H and C", "atoms_like_it_with_itself": 3, "bond_lengths_ang": {"H": [1.09, 1.09, 1.09], "C": [1.53]}, "height_over_the_clean_face's_outermost_heavy_atom_ang": 2.1, "binding_energy_eV": {"r²SCAN": 289.08, "HSE06": 289.16, "PBEsol": 289.06}, "shifts": [{"from": "free Hf(NEtMe)4's C bonded to 3 H and C", "eV": {"r²SCAN": -1.02, "HSE06": -0.95, "PBEsol": -1.05}, "initial-state_part_in_r²SCAN_eV": -0.04, "final-state_part_in_r²SCAN_eV": -0.98}], "in_r²SCAN": {"bader_charge_without_and_with_the_hole_e": [0.02, -1.1], "species'_gain_of_bader_electrons_with_the_hole": 0.08, "range_of_the_like_atoms'_initial-state_shifts_from_this_one_eV": [-0.22, 0.08], "correction_for_the_hole's_images_already_included_eV": 3.16}}, {"line": "O 1s", "atom": "O7", "which_is": "surface O bonded to H and Zn, and to Hf of the species", "atoms_like_it_with_itself": 1, "bond_lengths_ang": {"H": [0.99], "Zn": [1.94], "species Hf": [2.11]}, "hydrogen_bonds": ["donated to O, 1.73 Å from the H"], "height_over_the_clean_face's_outermost_heavy_atom_ang": -0.1, "binding_energy_eV": {"r²SCAN": 535.45, "HSE06": 535.48, "PBEsol": 535.46}, "shifts": [{"from": "the substrate's own line", "eV": {"r²SCAN": 0.5, "HSE06": 0.52, "PBEsol": 0.41}, "initial-state_part_in_r²SCAN_eV": -0.4, "final-state_part_in_r²SCAN_eV": 0.9}], "in_r²SCAN": {"bader_charge_without_and_with_the_hole_e": [-1.34, null], "correction_for_the_hole's_images_already_included_eV": 2.95}}, {"line": "O 1s", "atom": "O8", "which_is": "surface O bonded to H and Zn, and to Hf of the species", "atoms_like_it_with_itself": 1, "bond_lengths_ang": {"H": [0.97], "Zn": [1.96], "species Hf": [2.21]}, "hydrogen_bonds": ["accepted from O, 2.03 Å from the H"], "height_over_the_clean_face's_outermost_heavy_atom_ang": 0.1, "binding_energy_eV": {"r²SCAN": 536.47, "HSE06": 536.51, "PBEsol": 536.41}, "shifts": [{"from": "the substrate's own line", "eV": {"r²SCAN": 1.51, "HSE06": 1.56, "PBEsol": 1.36}, "initial-state_part_in_r²SCAN_eV": 0.47, "final-state_part_in_r²SCAN_eV": 1.04}], "in_r²SCAN": {"bader_charge_without_and_with_the_hole_e": [-1.32, -0.84], "correction_for_the_hole's_images_already_included_eV": 2.98}}], "agreement_of_the_functionals": {"shifts_whose_sign_they_agree_on": 8, "shifts_whose_sign_they_disagree_on": 0, "their_mean_span": "0.11 eV, or 13% of the shifts' mean size"}, "clean_face's_top_atoms'_binding_energies_in_r²SCAN_eV": ["O bonded to H and Zn, 0.0 Å deep: 536.17", "O bonded to 2 H and Zn, 0.0 Å deep: 537.30", "O bonded to H and 3 Zn, 1.6 Å deep: 536.60", "O bonded to 3 Zn, 1.6 Å deep: 534.72", "O bonded to 4 Zn, 2.6 Å deep: 534.95"], "structure": {"about": "In Å, with z along the outward normal. The atoms with lines are numbered, and the rest of the species and the slab's nearest atoms follow.", "cell_ang": [[12.903, 0.0, 0.0], [0.0, 10.392, 0.0], [0.0, 0.0, 29.0]], "atoms": ["Hf1 0.00 0.00 0.00", "N2 1.39 1.42 0.60", "C3 2.68 1.69 0.00", "C4 -0.88 -2.67 0.82", "C5 1.50 -2.62 1.10", "C6 -3.58 2.13 0.41", "O7 1.20 -0.22 -1.73", "O8 -1.57 -0.11 -1.55", "C 1.07 3.74 1.52", "C 1.20 2.25 1.79", "H 0.23 3.94 0.84", "H 1.96 4.17 1.06", "H 0.88 4.28 2.45", "H 2.06 2.09 2.47", "H 0.31 1.90 2.32", "H 2.76 2.71 -0.41", "H 2.87 1.00 -0.83", "H 3.50 1.58 0.73", "C -2.09 2.08 0.73", "N -1.57 0.78 1.12", "C -2.05 0.34 2.41", "H -4.18 1.86 1.28", "H -3.84 1.45 -0.40", "H -3.88 3.14 0.11", "H -1.53 2.44 -0.15", "H -1.87 2.82 1.53", "H -1.53 -0.57 2.72", "H -3.13 0.12 2.42", "H -1.87 1.10 3.19", "C 2.79 -1.84 0.91", "N 0.32 -1.86 0.74", "H 3.65 -2.44 1.20", "H 2.78 -0.92 1.50", "H 2.91 -1.56 -0.14", "H 1.43 -2.97 2.14", "H 1.54 -3.54 0.49", "H -1.05 -3.05 1.83", "H -0.83 -3.54 0.14", "H -1.77 -2.09 0.54", "H -2.39 0.00 -1.05", "H 1.31 -1.14 -2.09", "Zn 1.50 0.91 -3.26", "Zn -1.67 0.79 -3.29", "H -1.67 -1.93 -2.43", "H 4.64 -0.12 -0.85", "H -1.99 5.01 -0.91", "H 0.32 4.91 -1.45", "H -1.64 3.35 -2.48", "H 1.42 3.99 -2.10", "O 7.79 -0.31 -1.68", "H -5.03 4.01 -2.07", "O 1.51 -2.40 -3.26", "O -1.39 4.88 -1.65", "O 5.15 -0.30 -1.65", "O -5.18 4.91 -1.66", "O -1.69 -2.41 -3.28", "O 1.29 4.90 -1.68", "O -0.10 0.23 -4.29", "H 4.81 3.33 -2.45", "H 4.50 5.06 -0.89", "H 4.83 -1.87 -2.45", "Zn 4.77 0.77 -3.20", "H 6.80 -0.29 -1.47"]}, "run_times": ["the ground state of a slab in VASP, in PBEsol and then r²SCAN and then HSE06, with its answer to a field (212 atoms): 9,687 s on 16 vCPUs (AMD EPYC).", "a core hole of a slab in VASP, in PBEsol and then r²SCAN and then HSE06, 8 runs (212 atoms): 3,476 to 7,742 s each on 16 vCPUs (AMD EPYC, Intel Xeon)."]}